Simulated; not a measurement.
{"title": "Selective deposition: binding and first reactions of BuCCH [1-hexyne] on bare W(110)", "notation": "A star marks what is bound to the surface.", "series": [{"series": "Selective deposition: BuCCH [1-hexyne] on each surface", "what_changes": "the surface"}, {"series": "Selective deposition: each inhibitor on bare W(110)", "what_changes": "the inhibitor"}], "method": {"slab": "The slab was cut from the bulk crystal, with 4 atomic layers. The lowest 2 are held at the bulk's places. For this record DFT relaxed all but the 32 held atoms of the slab's 64 (W₆₄), in a periodic cell of 10.95 by 10.95 Å at 109° (1.13 nm²) that is 27.5 Å high.", "dft": "Plane-wave PAW DFT, with a cutoff of 510 eV (around which the plane waves fade out), a 3×3 mesh of k-points centred on Γ, Gaussian smearing of 0.2 eV and a dipole correction. Each gas is one molecule in a box, at the same cutoff. Structures were converged on r²SCAN+rVV10's own forces, to 0.03 eV/Å unless a doubt says otherwise, by our optimiser, in which a learned potential only chooses the next point. Each energy is then a single point with a search for lower electronic states, magnetic ones included. The values in optB88-vdW, rev-vdW-DF2 and RPBE are such single points on r²SCAN+rVV10's structures, and not those methods' own minima or saddles. RPBE has no dispersion term, so can put a state that dispersion binds, as it does a large adsorbed molecule, far too high.", "search_for_poses": "Poses of the whole molecule were proposed by the learned potential PET-MAD-S 1.6.0 and another learned potential, from 240 starts and by brief heating. DFT relaxed 6 of the lowest. The bound state is the lowest that stayed whole, of those and of the reactions' own starts, and a lower one may exist.", "search_for_reactions": "The sorts of reaction were chosen by rule, from the molecule's groups and the face's sites. Each was searched with the potential PET-MAD (PET-MAD-S 1.6, learned from r²SCAN without spin), with D3(BJ) added, from many docked starts at a few sites of each kind and from the lowest poses, by climbing from half-made bonds and by driving them. DFT followed the likeliest paths of the likeliest sorts, going by their tops and by how firmly their products are held. A product is its own path's, and a lower one may lie at another site. A saddle has a negative curvature in DFT, and was followed down on both sides. No barrier was searched for between the gas, the bound state and a path's own start. A lower path, or another reaction altogether, may exist.", "warnings": "The optimiser's points go through the program's interface for dynamics, which can warn of a trajectory's energy whenever the search jumps to an unrelated structure. A real change of electronic state at a given structure shows against its single point, and is then listed as a doubt.", "states": "All of these are r²SCAN+rVV10's, unless a key names another method. An atom's number is its place in the cell, and a bonded neighbour is any atom within about 1.3 times the sum of the covalent radii, which at a saddle can be a mere contact. Energies count from the surface before the step, with any arriving gas far away. An imaginary wavenumber is from DFT's curvature along a direction that the optimiser's model gave, so its size is a lower limit. Where a molecule has no bound empty level, its LUMO is a state of its box. A d band's centre is taken from 10 eV below the Fermi level to 5 eV above. The dipole is the whole cell's, and is positive where its positive end is on top. Lists of vibrations hold the other atoms still, and so can give a smaller imaginary one. Positions are those of the molecule and the atoms that hold it, with the vacuum along +z."}, "known_errors": ["This method's transition states missed our check against measurements: r²SCAN+rVV10 put 18 of 19, mostly of small molecules on silicon and metals, lower against the gas than experiments do, and was off by 0.38 eV on average (76% of their mean size, or 3.7 decades in a rate at 250 °C), and rev-vdW-DF2 by 0.30 eV (59%). A second check judged r²SCAN+rVV10's mean errors by pass marks that we fixed beforehand. Its measurements are mostly of small molecules, and its desorptions mostly of weakly bound ones, near 200 K. The 55 free-energy barriers to desorption from metals were 22% off, mostly too high, which passes, but is no better than guessing one value for all (rev-vdW-DF2 was 30% off, mostly too low, and misses). Without Au and Ag r²SCAN+rVV10's error is 32%, which would miss. The 31 on bare oxides and graphite were 18% off, which passes (rev-vdW-DF2 was 29% off, and misses). The 20 prefactors of desorption were 1.5 decades off, mostly too high, which only just passes, but is no better than guessing one value for all. The 16 free-energy barriers to a first reaction on metals were 26% off, mostly too low, which misses (rev-vdW-DF2 was 26% off, mostly too low, and misses). The 14 free-energy barriers to a layer's decomposition on metals were 51% off, mostly too high, which misses, and is no better than guessing one value for all (rev-vdW-DF2 was 50% off, and misses). The worst was four times too high, in a perfect layer that left its fragments no free site, and 3 more layers gave no value. The 10 chances that a precursor reacts at a collision were 4.2 decades off, too high in 8, which misses, and is no better than guessing one value for all (rev-vdW-DF2 was 4.0 decades off, too high in 8, and misses). About half of those references are our estimates from the dose that saturates a face, whereas the calculation is for its best site. The 12 chances that H₂ or CH₄ reacts at a collision with a metal were 1.6 decades off, too high in 12, which passes (rev-vdW-DF2 was 1.0 decades off, too high in 10, and passes). The 43 full layers' densities were 27% off, which misses. On metals the outcome was right for 42 of 43 molecules that react on heating, and 18 of 27 that leave whole, which misses. Another 5 of its slowest cases hadn't ended. No rate was checked for a precursor of Mo, Ru or Hf, on a native oxide, or for any precursor on a layer.", "In r²SCAN+rVV10, 39 bound states moved by 0.02 eV on average (1% of the binding), and by 0.2 eV at most. The tops of 34 fastest reactions moved by 0.11 eV (11% of the barrier): four were lower by 0.1 to 0.5 eV, and three were higher, the worst by 0.8 and 1.2 eV. Once a slower reaction's top fell by 0.5 eV, which made it the fastest. Both searches share their potentials and their rules for sites, so they can miss the same path.", "Outside the rates, energies are electronic ones, extrapolated to no smearing, with no zero-point, thermal or entropy terms and no spin–orbit coupling. They hold for this slab and coverage, and the slab's size wasn't varied for this case.", "The face is one ideal slab, without steps, defects or impurities other than any that its description names, and it carries one such molecule in each cell.", "These are calculated steps on ideal slabs, and no forecast of whether or where a film grows, even where the methods agree. A rule that we built on such steps called 22 of 50 published cases of selective deposition rightly (44%), where always saying “no selectivity” gets 25."], "binding": {"value": {"quantity": "adsorption energy, which is negative where it binds. With its sign turned it's the barrier to desorption, if none lies in the way of adsorption", "eV": {"r²SCAN+rVV10": -5.16, "optB88-vdW": -4.44, "rev-vdW-DF2": -4.61, "RPBE": -3.24}, "agreement": "The slab's 3 methods with dispersion agree on the sign, and span 0.72 eV, or 14% of r²SCAN+rVV10's value. RPBE, without dispersion, has the same sign as r²SCAN+rVV10."}, "relaxed_poses_above_the_lowest_in_r²SCAN+rVV10_eV": "0.00, 0.00, 0.00, 0.01, 0.04, 0.06. These are the relaxations' own energies, before any search for a lower magnetic state.", "held_by": "6 bonds between its C and the face's W", "shortest_distances_Å": {"its C to the face's W": 2.14}, "its_most_stretched_bond": "C–C, by 19%", "states": {"the surface alone": {"bonded_neighbours_Å": {"W51": "10 W at 2.68 to 3.16", "W64": "10 W at 2.68 to 3.16"}, "bader_charges_e": {"W51": -0.06, "W64": -0.06}, "work_function_eV": 4.99, "d_band_centres_from_the_fermi_level_eV": {"W51": -0.2, "W64": -0.2}, "dipole_e_Å": 0.06}, "the free molecule": {"bonded_neighbours_Å": {"C65": "H71 1.06, C66 1.20", "C66": "C65 1.20, C67 1.45"}, "bader_charges_e": {"C65": 0.06, "C66": -0.44}, "homo_lumo_gap_eV": {"r²SCAN+rVV10": 6.46}}, "the bound molecule": {"bonded_neighbours_Å": {"W51": "C65 2.15, 10 W at 2.71 to 3.17", "W64": "C66 2.14, 10 W at 2.70 to 3.16", "C65": "H71 1.10, C66 1.43, W51 2.15, W63 2.29, W52 2.30", "C66": "C65 1.43, C67 1.52, W64 2.14, W63 2.29, W52 2.33"}, "bader_charges_e": {"W51": 0.31, "W64": 0.32, "C65": -0.74, "C66": -0.69, "sum over the atoms from the gas": -1.31}, "work_function_eV": 4.13, "dipole_e_Å": 0.59}}, "vibrations": {"method": "r²SCAN+rVV10, harmonic, with imaginary wavenumbers written as negative", "moving_atoms": "C6H10", "zero_point_energy_less_the_reactants_eV": -0.01, "wavenumbers_per_cm": [3094, 3084, 3043, 3025, 3016, 3011, 3003, 2992, 2914, 2677, 1487, 1484, 1465, 1447, 1398, 1395, 1358, 1333, 1313, 1271, 1240, 1216, 1210, 1142, 1099, 1068, 1060, 1007, 931, 900, 830, 822, 812, 754, 615, 536, 433, 410, 358, 308, 274, 248, 196, 131, 113, 91, 57, 33]}, "positions_Å": "W51 12.79 10.32 12.68; W52 11.88 12.93 12.71; W63 10.03 10.30 12.68; W64 9.12 12.92 12.68; C65 11.52 11.20 14.18; C66 10.33 12.00 14.19; C67 9.68 12.39 15.51; C68 9.12 11.22 16.32; C69 7.77 10.69 15.84; C70 7.23 9.54 16.67; H71 11.93 10.90 15.15; H72 8.87 13.12 15.33; H73 10.43 12.93 16.10; H74 9.84 10.40 16.33; H75 9.00 11.54 17.36; H76 7.91 10.30 14.80; H77 7.04 11.51 15.78; H78 7.11 9.84 17.72; H79 7.92 8.69 16.65; H80 6.27 9.20 16.29"}, "reactions": [{"sort": "scission of its C–H bond", "equation": "BuCCH → C₆H₉* + H*, by C–H scission", "reacting_bonds": {"where_the_path's_search_began": "at a C bonded to one C and one H, over one W atom", "bonds_to_break": ["C65–H71"], "pairs_that_the_search_drew_together": ["H71–W51", "C65–W51"]}, "outcome": "One saddle was found on the path.", "values": [{"quantity": "barrier, from the bound molecule to the highest saddle", "eV": {"r²SCAN+rVV10": 1.2, "optB88-vdW": 1.15, "rev-vdW-DF2": 1.13, "RPBE": 1.14}, "agreement": "The slab's 3 methods with dispersion span 0.07 eV, or 6% of r²SCAN+rVV10's value."}, {"quantity": "energy of the highest saddle, from the reactants apart", "eV": {"r²SCAN+rVV10": -3.96, "optB88-vdW": -3.29, "rev-vdW-DF2": -3.48, "RPBE": -2.1}, "agreement": "The slab's 3 methods with dispersion agree on the sign, and span 0.67 eV, or 17% of r²SCAN+rVV10's value. RPBE, without dispersion, has the same sign as r²SCAN+rVV10."}, {"quantity": "reaction energy with all the products on the surface, from the reactants apart", "eV": {"r²SCAN+rVV10": -5.21, "optB88-vdW": -4.4, "rev-vdW-DF2": -4.6, "RPBE": -3.21}, "agreement": "The slab's 3 methods with dispersion agree on the sign, and span 0.81 eV, or 16% of r²SCAN+rVV10's value. RPBE, without dispersion, has the same sign as r²SCAN+rVV10."}], "notes": ["In the potential, 1 of the 19 paths that were found reached the product with no saddle."], "states": [{"state": "the path's start", "is": "a minimum", "energy_eV": -5.16, "lengths_Å": {"C65–H71": 1.1, "H71–W51": 2.68, "C65–W51": 2.15}, "bonded_neighbours_Å": {"W51": "C65 2.15, 10 W at 2.71 to 3.17", "C65": "H71 1.10, C66 1.43, W51 2.15, W63 2.30, W52 2.30", "H71": "C65 1.10"}, "bader_charges_e": {"W51": 0.31, "C65": -0.74, "H71": 0.06, "sum over the atoms from the gas": -1.31}, "work_function_eV": 4.13, "dipole_e_Å": 0.59, "other_bonds_since_the_reactants": "W52–C65, W52–C66, W63–C65, W63–C66 and W64–C66 formed"}, {"state": "the saddle", "is": "a saddle", "energy_eV": -3.96, "lengths_Å": {"C65–H71": 1.65, "H71–W51": 1.82, "C65–W51": 2.0}, "imaginary_wavenumber_per_cm": 1096, "bonded_neighbours_Å": {"W51": "H71 1.82, C65 2.00, 10 W at 2.69 to 3.26", "C65": "C66 1.40, W51 2.00, W63 2.17, W52 2.17", "H71": "W51 1.82"}, "bader_charges_e": {"W51": 0.46, "C65": -0.89, "H71": -0.13, "sum over the atoms from the gas": -1.49}, "work_function_eV": 4.24, "dipole_e_Å": 0.52, "other_bonds_since_the_reactants": "W52–C65, W52–C66, W63–C65, W63–C66 and W64–C66 formed"}, {"state": "the path's end", "is": "a minimum", "energy_eV": -5.21, "lengths_Å": {"C65–H71": 3.21, "H71–W51": 1.9, "C65–W51": 2.0}, "bonded_neighbours_Å": {"W51": "H71 1.90, C65 2.00, 10 W at 2.72 to 3.23", "C65": "C66 1.41, W51 2.00, W63 2.17, W52 2.18", "H71": "W51 1.90, W55 2.03, W50 2.04"}, "bader_charges_e": {"W51": 0.64, "C65": -0.97, "H71": -0.48, "sum over the atoms from the gas": -1.99}, "work_function_eV": 4.27, "dipole_e_Å": 0.5, "other_bonds_since_the_reactants": "W50–H71, W52–C65, W52–C66, W55–H71, W63–C65, W63–C66 and W64–C66 formed"}], "vibrations_at_its_top": {"method": "r²SCAN+rVV10, harmonic, with imaginary wavenumbers written as negative", "moving_atoms": "C6H10W", "zero_point_energy_less_the_reactants_eV": -0.17, "wavenumbers_per_cm": [3093, 3081, 3043, 3029, 3024, 3010, 2992, 2972, 2708, 1629, 1487, 1484, 1465, 1456, 1397, 1389, 1362, 1333, 1318, 1309, 1265, 1225, 1213, 1113, 1099, 1061, 1012, 943, 917, 830, 828, 734, 683, 546, 469, 421, 385, 352, 316, 268, 250, 198, 147, 138, 125, 116, 99, 88, 55, 32, -1100]}, "positions_Å": {"the saddle": "W51 5.55 -0.05 12.76; W52 4.57 2.61 12.67; W63 2.73 -0.02 12.64; W64 1.81 2.60 12.70; C65 4.21 0.88 13.93; C66 3.08 1.64 14.24; C67 2.55 1.93 15.64; C68 2.00 0.69 16.35; C69 0.60 0.27 15.92; C70 0.08 -0.94 16.67; H71 5.43 -0.04 14.58; H72 1.77 2.70 15.58; H73 3.37 2.37 16.21; H74 2.70 -0.15 16.21; H75 1.98 0.90 17.43; H76 0.64 0.01 14.84; H77 -0.09 1.11 16.00; H78 0.02 -0.74 17.74; H79 0.74 -1.80 16.52; H80 -0.91 -1.23 16.32", "the path's end": "W50 6.39 -2.60 12.67; W51 5.52 -0.03 12.77; W52 4.57 2.60 12.68; W55 8.24 0.00 12.66; W63 2.73 -0.02 12.65; W64 1.80 2.61 12.69; C65 4.20 0.88 13.97; C66 3.05 1.66 14.20; C67 2.49 1.98 15.58; C68 1.97 0.74 16.32; C69 0.59 0.26 15.88; C70 0.12 -0.98 16.62; H71 6.83 -0.95 13.78; H72 1.68 2.72 15.49; H73 3.28 2.46 16.15; H74 2.69 -0.07 16.22; H75 1.91 0.98 17.39; H76 0.66 -0.01 14.80; H77 -0.14 1.07 15.95; H78 0.07 -0.79 17.70; H79 0.81 -1.81 16.46; H80 -0.87 -1.29 16.28"}}], "rates": {"about": "Rates are by transition-state theory, from each named method's energies on r²SCAN+rVV10's structures, with a value for each temperature. The spread is the range of the methods' logarithms. rev-vdW-DF2 and optB88-vdW are close kin, so their agreement shows little. Gases are ideal, with their translation, rigid rotation, symmetry number and spin. Calculated vibrations are r²SCAN+rVV10's harmonic ones, of the whole molecule and of the surface's light atoms that it engages. A small imaginary one counts as real, and any under 50 cm⁻¹ is raised to that. Every site is taken to cover 0.2 nm², to match the calculated one, to ignore its neighbours and to trap each molecule that strikes it while it's empty. Desorption follows from that by detailed balance. “At once” marks a constant over kT/h, about 10¹³ s⁻¹, where this theory fails and no spread is given. A reaction's rate is how fast an unreacted site is converted for good, if that were its only reaction. A product can fall back until its by-product leaves, or until a further step uses it up, which is assumed to take a second. Only the time that a site spends unreacted is counted, so a rate can exceed that step's. An H atom that splits off an arriving molecule on a metal is assumed not to return. The rate includes the wait for a molecule, so it can't exceed the collisions, and methods that all reach that limit may still differ on the barrier. Tunnelling, other conformers and a weakly bound molecule's free gliding are left out, so the spread isn't the whole error. These are single steps on an ideal face, and not rates of growth.", "celsius": [150, 250, 350, 450], "gas_pressure_Pa": 10, "log10_collisions_with_a_site_per_second": [4.5, 4.4, 4.4, 4.3], "the_whole_molecule": {"vibrations": "calculated", "entropy_of_adsorption_J_per_mol_K_at_250_C_and_1_bar": -213, "desorption": {"log10_prefactor_per_second_at_250_C": 19.3, "arrhenius_activation_energy_eV_at_250_C": {"r²SCAN+rVV10": 5.14, "rev-vdW-DF2": 4.59, "optB88-vdW": 4.42}, "log10_rate_constant_per_second": {"r²SCAN+rVV10": [-41.9, -30.1, -22.2, -16.5], "rev-vdW-DF2": [-35.4, -24.9, -17.8, -12.7], "optB88-vdW": [-33.3, -23.2, -16.4, -11.5], "spread": [8.6, 6.9, 5.8, 5.0]}}, "log10_share_of_sites_taken_if_it_did_not_react": {"r²SCAN+rVV10": [0.0, 0.0, 0.0, 0.0], "rev-vdW-DF2": [0.0, 0.0, 0.0, 0.0], "optB88-vdW": [0.0, 0.0, 0.0, 0.0], "spread": [0.0, 0.0, 0.0, 0.0]}}, "reactions": [{"equation": "BuCCH → C₆H₉* + H*, by C–H scission", "note": "By r²SCAN+rVV10 at 250 °C its H could return within a second, so its rate holds only if that H is carried off.", "vibrations": "calculated", "over_its_transition_state_from_the_bound_molecule": {"log10_prefactor_per_second_at_250_C": 13.7, "arrhenius_activation_energy_eV_at_250_C": {"r²SCAN+rVV10": 1.09, "rev-vdW-DF2": 1.01, "optB88-vdW": 1.04}, "log10_rate_constant_per_second": {"r²SCAN+rVV10": [0.7, 3.2, 4.9, 6.1], "rev-vdW-DF2": [1.6, 3.9, 5.5, 6.6], "optB88-vdW": [1.3, 3.6, 5.3, 6.4], "spread": [0.9, 0.7, 0.6, 0.5]}}, "log10_reverse_rate_constant_per_second": {"r²SCAN+rVV10": [-1.2, 1.7, 3.6, 5.0], "rev-vdW-DF2": [0.5, 3.0, 4.7, 6.0], "optB88-vdW": [0.5, 3.0, 4.7, 6.0], "spread": [1.7, 1.3, 1.1, 1.0]}, "log10_chance_that_a_colliding_molecule_reacts_before_it_leaves": {"r²SCAN+rVV10": [0.0, 0.0, 0.0, 0.0], "rev-vdW-DF2": [0.0, 0.0, 0.0, 0.0], "optB88-vdW": [0.0, 0.0, 0.0, 0.0], "spread": [0.0, 0.0, 0.0, 0.0]}, "log10_rate_per_site_per_second": {"r²SCAN+rVV10": [0.7, 3.1, 4.2, 4.3], "rev-vdW-DF2": [1.6, 3.8, 4.3, 4.3], "optB88-vdW": [1.3, 3.6, 4.3, 4.3], "spread": [0.9, 0.7, 0.1, 0.0]}}]}, "run_times": ["placing of the adsorbate's starts, by geometry alone: 4 s on 4 vCPUs (Intel Xeon).", "relaxations with a learned potential, and not DFT, 2 runs (80 atoms): 1 to 36 s each on one shared H100.", "anneals by molecular dynamics, and relaxations with a learned potential, and not DFT, 2 runs (80 atoms): 19 to 36 s each on one shared H100.", "search for poses with the learned potential PET-MAD-S 1.6.0 and D3 (80 atoms): 610 s on 16 vCPUs (AMD EPYC).", "r²SCAN+rVV10 relaxation, with the learned potential PET-MAD choosing the steps, 8 runs (64 to 80 atoms): 89 to 619 s each on 16 vCPUs (AMD EPYC, Intel Xeon).", "r²SCAN+rVV10 single point, with a search for lower electronic states, 6 runs (64 to 80 atoms): 486 to 1,427 s each on 16 vCPUs (AMD EPYC, Intel Xeon).", "r²SCAN+rVV10 relaxation of a molecule in the DFT code, with the learned potential PET-MAD choosing the steps (16 atoms): 31 s on 8 vCPUs (AMD EPYC).", "r²SCAN+rVV10 single point of a molecule in the DFT code, with a search for lower electronic states (16 atoms): 55 s on 8 vCPUs (AMD EPYC).", "search for the step's paths with the learned potential PET-MAD and D3(BJ) (80 atoms): 1,473 s on 32 vCPUs (AMD EPYC).", "r²SCAN+rVV10 search for saddles and their ends in the DFT code, with the learned potential PET-MAD choosing the steps (80 atoms): 2,050 s on 32 vCPUs (AMD EPYC).", "rev-vdW-DF2 single point of a molecule in the DFT code, with a search for lower electronic states (16 atoms): 47 s on 8 vCPUs (Intel Xeon).", "optB88-vdW single point of a molecule in the DFT code, with a search for lower electronic states (16 atoms): 22 s on 8 vCPUs (AMD EPYC).", "RPBE single point of a molecule in the DFT code, with a search for lower electronic states (16 atoms): 26 s on 8 vCPUs (Intel Xeon).", "rev-vdW-DF2 single point, with a search for lower electronic states, 2 runs (64 to 80 atoms): 253 to 1,555 s each on 16 vCPUs (AMD EPYC, Intel Xeon).", "optB88-vdW single point, with a search for lower electronic states, 2 runs (64 to 80 atoms): 310 to 327 s each on 16 vCPUs (AMD EPYC).", "RPBE single point, with a search for lower electronic states, 2 runs (64 to 80 atoms): 242 to 1,007 s each on 16 vCPUs (AMD EPYC, Intel Xeon).", "rev-vdW-DF2 single points on 3 structures in the DFT code, with a search for lower electronic states (80 atoms): 1,073 s on 16 vCPUs (AMD EPYC).", "optB88-vdW single points on 3 structures in the DFT code, with a search for lower electronic states (80 atoms): 886 s on 16 vCPUs (AMD EPYC).", "RPBE single points on 3 structures in the DFT code, with a search for lower electronic states (80 atoms): 860 s on 16 vCPUs (AMD EPYC).", "r²SCAN+rVV10 force constants by finite differences in the DFT code, 13 runs (64 to 80 atoms): 264 to 4,297 s each on 16 vCPUs (AMD EPYC, Intel Xeon).", "r²SCAN+rVV10 force constants by finite differences in the DFT code (16 atoms): 1,044 s on 8 vCPUs (Intel Xeon)."]}